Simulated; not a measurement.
{"material": "Re(0001) on Ti-ended Ti₂AlC(0001) (211 MAX structure)", "family": "metal films on ceramics with which they would react", "design": {"metal": "Re(0001)", "substrate": "Ti2AlC(0001):Ti"}, "interface": "Re(0001) on Ti-ended Ti₂AlC(0001) (211 MAX structure)", "metal_structure": "hcp", "model": "A clean film on a clean face, at 0 K. It is strained to a common cell with at least six of its atoms to a layer, and never to a smaller one or a multiple of that, even where the two lattices match, so it usually meets the face at many different sites. The work of adhesion is the work to part them, or twice the metal's surface energy if that is less. The contact angle follows from it by the Young–Dupré equation.", "method": "r²SCAN+rVV10 with PAW at 450 eV, in the DFT code. The learned potential PET-MAD searched for the face's reconstruction and the film's placing, and DFT relaxed the lowest that it found, with the ceramic's lower half held and the film's outer layers rigid. There is no dipole correction. Each material's crystal and surface energy, and an insulator's band edges, were calculated once beforehand, and aren't among this design's timed runs.", "check_against_measurements": {"summary": "This method failed its check. On 45 pairs that would react, changes in the work of adhesion were 1.3 J/m² from those of liquid drops, mostly read at second hand, where 0.45 was allowed and predicting none gives 0.94. Under half of the large changes had the right sign. The drops' works were divided by 0.78, for temperature. A real drop lies on the products of its reaction, while this film lies on the unreacted crystal. The angle was not scored, and the height and any barrier are unchecked.", "properties": {}}, "warnings": ["This face's ending names its highest atoms, or an ionic crystal's highest cation, which needn't make up its whole outer plane."], "work_of_adhesion_J_per_m2": 5.16, "work_to_part_J_per_m2": 5.16, "work_to_part_before_sides_relax_J_per_m2": 5.45, "work_to_part_by_PET_MAD_J_per_m2": 5.14, "given_back_as_sides_relax_J_per_m2": {"film": 0.22, "ceramic": 0.07}, "contact_angle_degrees": 52, "metal_surface_energy_J_per_m2": 3.21, "ceramic_surface_energy_mean_of_both_faces_J_per_m2": 2.33, "first_layer_above_highest_ceramic_atom_angstrom": 2.38, "first_layer_to_nearest_ceramic_atom": {"Re–Al": {"least_angstrom": 7.08, "mean_angstrom": 7.1, "film_atoms": 9, "film_atoms_near_the_least": 9, "near_means_within_angstrom": 0.35}, "Re–Ti": {"least_angstrom": 2.6, "mean_angstrom": 2.7, "film_atoms": 9, "film_atoms_near_the_least": 9, "near_means_within_angstrom": 0.35}, "Re–C": {"least_angstrom": 3.59, "mean_angstrom": 3.75, "film_atoms": 9, "film_atoms_near_the_least": 9, "near_means_within_angstrom": 0.35}}, "in_the_top_angstrom_of_a_cell_of_the_bare_face": "1 Ti", "area_angstrom2": 56.4, "film_principal_strains": [-0.0229, -0.0229], "angle_as_laid_between_film_shortest_in_plane_bond_and_face_shortest_repeat_degrees": 19.1, "k_mesh": [4, 4, 1], "crystals": ["Ti₂AlC is indexed in P63/mmc, with a = 3.049 Å, c = 13.687 Å, as DFT relaxed it. It started from the Materials Project's entry mp-12990, which PET-MAD relaxed first."], "structure_relaxed_by_PET_MAD": {"cell_angstrom": [[1.525, -7.923, 0.0], [7.624, -2.641, 0.0], [0.0, 0.0, 31.565]], "elements": ["Al", "Al", "Al", "Al", "Al", "Al", "Al", "Ti", "Ti", "Ti", "Ti", "Ti", "Ti", "Ti", "C", "C", "C", "C", "C", "C", "C", "Ti", "Ti", "Ti", "Ti", "Ti", "Ti", "Ti", "Al", "Al", "Al", "Al", "Al", "Al", "Al", "Ti", "Ti", "Ti", "Ti", "Ti", "Ti", "Ti", "C", "C", "C", "C", "C", "C", "C", "Ti", "Ti", "Ti", "Ti", "Ti", "Ti", "Ti", "Re", "Re", "Re", "Re", "Re", "Re", "Re", "Re", "Re", "Re", "Re", "Re", "Re", "Re", "Re", "Re", "Re", "Re", "Re", "Re", "Re", "Re", "Re", "Re", "Re", "Re", "Re", "Re", "Re", "Re", "Re", "Re", "Re", "Re", "Re", "Re"], "positions_angstrom": [[4.574, -6.162, 5.5], [1.524, -6.162, 5.5], [3.049, -3.521, 5.5], [7.623, -6.162, 5.5], [1.524, -0.88, 5.5], [6.098, -3.521, 5.5], [6.098, -8.803, 5.5], [6.098, -7.042, 7.73], [3.049, -7.042, 7.73], [4.574, -4.402, 7.73], [1.524, -4.402, 7.73], [3.049, -1.761, 7.73], [7.623, -4.402, 7.73], [7.623, -9.683, 7.73], [7.623, -7.923, 8.892], [4.574, -7.923, 8.892], [6.098, -5.282, 8.892], [3.049, -5.282, 8.892], [4.574, -2.641, 8.892], [1.524, -2.641, 8.892], [7.623, -2.641, 8.892], [4.574, -6.162, 10.03], [1.525, -6.162, 10.03], [3.049, -3.521, 10.03], [7.624, -6.162, 10.03], [1.525, -0.88, 10.03], [6.099, -3.521, 10.03], [6.099, -8.803, 10.03], [6.107, -7.04, 12.307], [3.048, -7.042, 12.3], [4.57, -4.399, 12.306], [1.518, -4.391, 12.307], [3.048, -1.756, 12.306], [7.618, -4.407, 12.308], [7.624, -9.684, 12.306], [4.58, -6.168, 14.579], [1.526, -6.158, 14.579], [3.042, -3.505, 14.583], [7.625, -6.162, 14.604], [1.517, -0.884, 14.582], [6.087, -3.536, 14.583], [6.116, -8.806, 14.582], [7.659, -7.923, 15.752], [4.573, -7.929, 15.71], [6.083, -5.314, 15.752], [3.055, -5.282, 15.706], [4.572, -2.642, 15.729], [1.505, -2.613, 15.757], [9.142, -10.562, 15.712], [6.108, -7.136, 16.9], [3.049, -7.039, 16.883], [4.552, -4.409, 16.906], [1.607, -4.353, 16.9], [3.057, -1.735, 16.908], [7.536, -4.358, 16.901], [7.634, -9.697, 16.907], [6.058, -6.338, 19.386], [3.526, -5.553, 19.272], [8.543, -7.362, 19.391], [5.632, -3.74, 19.294], [3.039, -2.987, 19.299], [8.196, -4.699, 19.401], [6.516, -9.039, 19.292], [4.045, -8.185, 19.272], [9.136, -9.95, 19.272], [7.598, -6.135, 21.614], [5.044, -5.243, 21.589], [2.513, -4.373, 21.564], [7.092, -3.497, 21.566], [4.55, -2.612, 21.56], [2.026, -1.724, 21.594], [8.106, -8.794, 21.59], [5.57, -7.892, 21.562], [3.026, -7.014, 21.53], [6.076, -6.429, 23.84], [3.535, -5.549, 23.84], [8.618, -7.309, 23.84], [5.568, -3.788, 23.84], [3.027, -2.908, 23.84], [8.11, -4.668, 23.84], [6.585, -9.07, 23.84], [4.044, -8.19, 23.84], [9.126, -9.95, 23.84], [7.601, -6.136, 26.065], [5.06, -5.255, 26.065], [2.519, -4.375, 26.065], [7.093, -3.495, 26.065], [4.552, -2.614, 26.065], [2.011, -1.734, 26.065], [8.109, -8.776, 26.065], [5.568, -7.896, 26.065], [3.027, -7.016, 26.065]]}, "structure_relaxed_by_DFT": {"cell_angstrom": [[1.525, -7.923, 0.0], [7.624, -2.641, 0.0], [0.0, 0.0, 31.565]], "elements": ["Al", "Al", "Al", "Al", "Al", "Al", "Al", "Ti", "Ti", "Ti", "Ti", "Ti", "Ti", "Ti", "C", "C", "C", "C", "C", "C", "C", "Ti", "Ti", "Ti", "Ti", "Ti", "Ti", "Ti", "Al", "Al", "Al", "Al", "Al", "Al", "Al", "Ti", "Ti", "Ti", "Ti", "Ti", "Ti", "Ti", "C", "C", "C", "C", "C", "C", "C", "Ti", "Ti", "Ti", "Ti", "Ti", "Ti", "Ti", "Re", "Re", "Re", "Re", "Re", "Re", "Re", "Re", "Re", "Re", "Re", "Re", "Re", "Re", "Re", "Re", "Re", "Re", "Re", "Re", "Re", "Re", "Re", "Re", "Re", "Re", "Re", "Re", "Re", "Re", "Re", "Re", "Re", "Re", "Re", "Re"], "positions_angstrom": [[4.574, -6.162, 5.5], [1.524, -6.162, 5.5], [3.049, -3.521, 5.5], [7.623, -6.162, 5.5], [1.524, -0.88, 5.5], [6.098, -3.521, 5.5], [6.098, -8.803, 5.5], [6.098, -7.042, 7.73], [3.049, -7.042, 7.73], [4.574, -4.402, 7.73], [1.524, -4.402, 7.73], [3.049, -1.761, 7.73], [7.623, -4.402, 7.73], [7.623, -9.683, 7.73], [7.623, -7.923, 8.892], [4.574, -7.923, 8.892], [6.098, -5.282, 8.892], [3.049, -5.282, 8.892], [4.574, -2.641, 8.892], [1.524, -2.641, 8.892], [7.623, -2.641, 8.892], [4.574, -6.162, 10.03], [1.525, -6.162, 10.03], [3.049, -3.521, 10.03], [7.624, -6.162, 10.03], [1.525, -0.88, 10.03], [6.099, -3.521, 10.03], [6.099, -8.803, 10.03], [6.11, -7.037, 12.313], [3.049, -7.042, 12.306], [4.565, -4.4, 12.308], [1.514, -4.392, 12.314], [3.051, -1.754, 12.308], [7.62, -4.413, 12.314], [7.626, -9.689, 12.308], [4.582, -6.16, 14.578], [1.518, -6.155, 14.578], [3.039, -3.506, 14.581], [7.622, -6.161, 14.619], [1.519, -0.888, 14.58], [6.088, -3.535, 14.582], [6.114, -8.802, 14.579], [7.655, -7.919, 15.75], [4.568, -7.932, 15.693], [6.084, -5.31, 15.752], [3.061, -5.279, 15.694], [4.571, -2.64, 15.703], [1.504, -2.613, 15.753], [9.138, -10.553, 15.697], [6.091, -7.136, 16.922], [3.047, -7.04, 16.867], [4.556, -4.392, 16.91], [1.609, -4.364, 16.924], [3.063, -1.747, 16.908], [7.543, -4.347, 16.925], [7.62, -9.697, 16.908], [6.052, -6.289, 19.382], [3.524, -5.563, 19.243], [8.496, -7.394, 19.39], [5.644, -3.714, 19.274], [3.054, -3.015, 19.273], [8.239, -4.725, 19.403], [6.483, -9.051, 19.27], [4.041, -8.187, 19.237], [9.142, -9.95, 19.236], [7.598, -6.139, 21.563], [5.028, -5.247, 21.505], [2.506, -4.366, 21.489], [7.084, -3.514, 21.488], [4.55, -2.618, 21.5], [2.037, -1.716, 21.51], [8.115, -8.817, 21.506], [5.585, -7.896, 21.483], [3.027, -7.021, 21.449], [6.077, -6.434, 23.808], [3.535, -5.554, 23.808], [8.618, -7.315, 23.808], [5.568, -3.794, 23.808], [3.027, -2.913, 23.808], [8.11, -4.674, 23.808], [6.585, -9.075, 23.808], [4.044, -8.195, 23.808], [9.126, -9.956, 23.808], [7.601, -6.141, 26.033], [5.06, -5.261, 26.033], [2.519, -4.38, 26.033], [7.093, -3.5, 26.033], [4.552, -2.62, 26.033], [2.011, -1.739, 26.033], [8.11, -8.782, 26.033], [5.568, -7.902, 26.033], [3.027, -7.021, 26.033]]}, "notes_on_the_results": {"warnings": ["The ceramic itself would cleave for less than the work of adhesion, at 4.66 J/m².", "By PET-MAD's energies of known phases, these two would react, by 0.11 eV an atom. This is their contact before any new phase has grown."]}, "run_times": ["search of a film's placings with PET-MAD (92 atoms): 48 s on 16 vCPUs (Intel Xeon).", "r²SCAN+rVV10 relaxation of a slab, 5 runs (36 to 92 atoms): 73 to 567 s each on 16 vCPUs (Intel Xeon)."]}